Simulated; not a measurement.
{"formula": "Ba3Dy2P4S16", "space_group": "Pbcn", "property": "relaxed structure and ground state", "method": {"name": "B3LYP", "program": "our DFT code", "in_general": "The crystal is relaxed with density functional theory in our DFT code, a plane-wave PAW code, using B3LYP, a hybrid functional that was fitted to molecules, with a fifth of exact exchange, with spin. DFT starts from a learned potential's guess (PET-MAD or PET-OMat) where that lies near the starting structure, and from the starting structure too where the guess goes far. A few collinear magnetic orders are tried wherever a moment survives, and the relaxation keeps the starting symmetry unless such an order lowers it. All this is at 0 K, for perfectly ordered crystals, without zero-point energy, spin–orbit coupling, a Hubbard U or long-range dispersion forces. Here r²SCAN relaxes each crystal first and searches its magnetic orders. B3LYP then relaxes it again on a coarser k-mesh, and its energy is corrected to the usual mesh by the change that r²SCAN shows between the two. In HSE06, where we tested it, that leaves an error of about 2 meV per atom in an insulator, and up to 20 in a metal. Where both functionals give a crystal no moments and a gap of over 0.15 eV, and r²SCAN shows that the coarser mesh displaces its structure, that is corrected in the same way.", "caveats": ["Holding 4f in the core can leave false steps in formation energy against La and Lu, which keep it in the valence. We haven't measured them in B3LYP. A frozen 4f shell overstates the lanthanides' contraction. In our r²SCAN tests against measured cells, insulators' volumes were typically 2% too large with Pr or Nd and 1 to 2% too small with Dy to Tm, against 0.5% too large with Y, La or Lu.", "Our PAW files hold the 4f electrons of Dy in the core, as those of a trivalent ion, so its 4f moments and levels are left out unless a method treats that shell by name."]}, "notes": ["Dy is calculated as trivalent, with its 4f electrons held in the core, so their moment and levels are left out. Its PAW file is pslibrary's, regenerated by Quantum ESPRESSO 7.5's atomic code with an added f projector that was set by agreement with VASP.", "Holding 4f in the core can leave false steps in formation energy against La and Lu, which keep it in the valence. We haven't measured them in B3LYP. A frozen 4f shell overstates the lanthanides' contraction. In our r²SCAN tests against measured cells, insulators' volumes were typically 2% too large with Pr or Nd and 1 to 2% too small with Dy to Tm, against 0.5% too large with Y, La or Lu."], "values": {"volume_Å3_per_atom": 27.16, "density_g_per_cm3": 3.36, "formation_energy_eV_per_atom": -1.338, "band_gap_eV": 3.85, "least_direct_gap_eV": 3.87, "magnetic_order_without_4f_moments": "none"}, "structure": {"cell": {"a": 19.778, "b": 10.585, "c": 12.972}, "sites": [["Ba", "4c", 0, 0.1132, 0.25], ["Ba", "8d", 0.2254, 0.2074, 0.5979], ["Dy", "8d", 0.0731, 0.3732, 0.887], ["P", "8d", 0.1016, 0.4942, 0.1407], ["P", "8d", 0.131, 0.0679, 0.9485], ["S", "8d", 0.0182, 0.3882, 0.0985], ["S", "8d", 0.0339, 0.123, 0.9135], ["S", "8d", 0.0679, 0.3253, 0.6701], ["S", "8d", 0.1481, 0.072, 0.1061], ["S", "8d", 0.149, 0.1063, 0.3901], ["S", "8d", 0.1492, 0.4348, 0.2686], ["S", "8d", 0.1649, 0.4965, 0.5166], ["S", "8d", 0.1893, 0.2121, 0.8836]], "relaxed_in": "B3LYP", "starting_structure": "a measured one from the Crystallography Open Database", "before_relaxation": {"space_group": "Pbcn", "cell": {"a": 19.112, "b": 10.265, "c": 12.602}, "sites": [["Ba", "4c", 0, 0.1194, 0.25], ["Ba", "8d", 0.2277, 0.2107, 0.6114], ["Dy", "8d", 0.0734, 0.3718, 0.887], ["P", "8d", 0.1025, 0.495, 0.1398], ["P", "8d", 0.1312, 0.0615, 0.9513], ["S", "8d", 0.0157, 0.3867, 0.0996], ["S", "8d", 0.0315, 0.1185, 0.9146], ["S", "8d", 0.0692, 0.3189, 0.6683], ["S", "8d", 0.1469, 0.0691, 0.1131], ["S", "8d", 0.1502, 0.1175, 0.3944], ["S", "8d", 0.1525, 0.433, 0.2695], ["S", "8d", 0.1681, 0.4938, 0.514], ["S", "8d", 0.1925, 0.207, 0.8854]]}}, "measured": ["The calculation began from the structure of COD 4000670 (Klawitter et al., Chemistry of Materials, 2005, doi:10.1021/cm051860n)."], "notes_on_the_results": {"notes": ["Relaxed Ba₃Dy₂P₄S₁₆: space group Pbcn, 100 atoms in the primitive cell, 27.16 Å³ per atom, 3.36 g/cm³", "Neighbours: Ba1 has 8 S at 3.35 to 3.53 Å [distorted BaS₈ cube]. Ba2 has 9 S at 3.27 to 3.77 Å. Dy has 8 S at 2.78 to 3.11 Å. P1 and P2 have 4 S at 2.01 to 2.09 Å. S1 and S3 have 1 P at 2.06 to 2.07 Å, 2 Dy at 2.86 to 3.11 Å and 1 Ba at 3.48 to 3.53 Å. S2 and S6 have 1 P at 2.01 to 2.06 Å, 1 Dy at 2.78 to 2.96 Å and 1 Ba at 3.35 to 3.65 Å. S4 has 1 P at 2.07 Å and 3 Ba (1 at 3.33, 1 at 3.42 and 1 at 3.50 Å). S5 has 1 P at 2.02 Å and 2 Ba at 3.27 and 3.46 Å. S7 has 1 P at 2.04 Å, 1 Dy at 2.83 Å and 2 Ba at 3.29 and 3.45 Å. S8 has 1 P at 2.09 Å, 1 Dy at 2.86 Å and 2 Ba at 3.36 and 3.77 Å. The shortest Ba–P distance is 3.97 Å.", "Formation energy: −1.338 eV per atom, from bcc Ba (space group Im-3m), hcp Dy (space group P6_3/mmc, with weak antiferromagnetic 5d moments in B3LYP), black P (space group Cmce; measured enthalpies usually start from red P or else from white P, which lies higher) and orthorhombic S₈ (space group Fddd).", "Magnetism: no moments. Dy's 4f moment is left out, since its 4f electrons are held in the core.", "r²SCAN had relaxed the crystal to 25.33 Å³ per atom.", "Band gap (B3LYP): 3.85 eV, indirect, from Γ to a point near k = (0, 0.38, 0.27). At their nearest, the two edges' k-points lie 0.26 Å⁻¹ apart. The least direct gap is 3.87 eV, at a point near k = (0, 0, 0.17). On this structure r²SCAN's gap is 2.79 eV, and its least direct gap is 2.80 eV. Here k is in the reciprocal axes of the conventional cell."]}, "run_times": {"this_calculation": ["The learned potential PET-OMat, first guess at the structure, which DFT may not use (100 atoms): 16 s on 4 vCPUs (AMD EPYC).", "Our DFT code, r²SCAN single point, 4 runs (100 atoms): from 15 s (2 k-points) to 56 s (18 k-points) on 16 vCPUs, summing to 2.6 min.", "Our DFT code, r²SCAN relaxation (100 atoms, 4 k-points, 6 steps): 50 s on 16 vCPUs (AMD EPYC).", "Our DFT code, B3LYP relaxation (100 atoms, 2 k-points, 11 steps): 3.9 h on 32 vCPUs (AMD EPYC).", "Our DFT code, r²SCAN single point with band energies, 3 runs (100 atoms, 4 k-points): from 39 s (bands at 10 k-points) to 62 s (bands at 20 k-points) on 16 vCPUs (AMD EPYC), summing to 2.6 min.", "Our DFT code, B3LYP single point with band energies (100 atoms, 2 k-points, bands at 2 k-points): 87 min on 32 vCPUs (AMD EPYC).", "Together these used 172 vCPU-hours."]}}